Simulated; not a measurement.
{"formula": "Zn2SiO4", "space_group": "Imma", "property": "electronic permittivity and Born charges", "method": {"name": "HSE06 perturbation theory, with the ions held, on the structure from r²SCAN", "program": "dft", "known_error": "In our tests of HSE06 on 19 crystals without moments, the electronic permittivity was typically 2% from the measured one, and at worst 35% too low."}, "notes": ["Those differ slightly, which adds to the error of any difference between the runs, and can by itself fail a check.", "The indices and the reflectance, at normal incidence, hold well below the gap and above the vibrations, and the polarisability is by Clausius and Mossotti's relation. A single permittivity is a mean over directions, and the single index and the reflectance follow from the mean electronic permittivity. The principal indices are listed lowest first, and the birefringence is their spread.", "Tensors have x along a and y in the plane of a and b, and a Born tensor is that of the atom at its site's listed position, with a row for each direction of the field. An element's sites are numbered in the structure's order.", "The structure's stability wasn't tested in HSE06.", "The remaining notes are on the crystal's structure and ground state.", "A real form can lie above another if it is made at high pressure or temperature. DFT can also misrank two forms, as r²SCAN puts rutile above anatase, and hcp Co above bcc.", "The gap in r²SCAN is typically 20 to 30% too narrow, by our tests."], "caution": "Some of these results are doubtful; see the notes after them.", "values": {"electronic_permittivity": 3.46, "refractive_index": 1.86, "principal_refractive_indices": [1.846, 1.865, 1.868], "birefringence": 0.021, "reflectance_below_the_gap": 0.09, "electronic_polarisability_Å3_per_formula_unit": 7.44, "electronic_permittivity_tensor": [[3.48, 0, 0], [0, 3.49, 0], [0, 0, 3.41]], "born_charges_e": [{"site": "Zn1", "mean": 2.4, "tensor": [[2.49, 0, 0], [0, 2.32, 0.06], [0, 0.12, 2.4]]}, {"site": "Zn2", "mean": 2.37, "tensor": [[2.45, 0, 0], [0, 2.3, 0], [0, 0, 2.37]]}, {"site": "Zn3", "mean": 2.36, "tensor": [[2.32, 0, 0], [0, 2.43, 0], [0.01, 0, 2.32]]}, {"site": "Si", "mean": 3.42, "tensor": [[3.5, 0, 0], [0, 3.52, 0.15], [0, 0.18, 3.22]]}, {"site": "O1", "mean": -2.01, "tensor": [[-1.27, 0, 0], [0, -2.74, 0], [0, 0, -2.02]]}, {"site": "O2", "mean": -2.09, "tensor": [[-2.31, 0, 0], [0, -2.22, 0], [0, 0, -1.73]]}, {"site": "O3", "mean": -2.05, "tensor": [[-1.68, 0, 0], [0, -2.35, -0.54], [0, -0.59, -2.12]]}, {"site": "O4", "mean": -2.03, "tensor": [[-2.41, -0.06, -0.46], [-0.03, -1.71, -0.04], [-0.45, -0.04, -1.97]]}]}, "measured": ["Measured: refractive index 1.75 (beta (modified spinel), at 589 nm, least principal value).", "Measured: refractive index 1.77 (beta (modified spinel), at 589 nm, greatest principal value).", "Measured on Zn2SiO4 (rhombohedral, R-3): size of the birefringence 0.02."], "structure": {"cell": {"a": 5.736, "b": 11.498, "c": 8.389}, "sites": [["Zn", "4a", 0, 0, 0], ["Zn", "4e", 0, 0.25, 0.0303], ["Zn", "8g", 0.25, 0.6258, 0.25], ["Si", "8h", 0, 0.1208, 0.3828], ["O", "4e", 0, 0.25, 0.285], ["O", "4e", 0, 0.25, 0.7852], ["O", "8h", 0, 0.012, 0.2571], ["O", "16j", 0.2367, 0.123, 0.4916]], "relaxed_in": "r²SCAN", "starting_structure": "a measured one from the Crystallography Open Database"}, "ground_state": {"method": "r²SCAN", "program": "dft", "energy_above_hull_meV_per_atom": 83, "magnetic_order": "none"}, "notes_on_the_results": {"notes": ["The field's k-mesh was a little too coarse. So HSE06's response is corrected by two thirds of the change that r²SCAN shows from that mesh to a converged one, since HSE06's electronic permittivity changed by about that share in our tests. Uncorrected, the mean electronic permittivity is 3.44.", "The remaining notes are on the crystal's structure and ground state.", "The crystal lies 83 meV per atom above another structure of this formula, a measured one (COD 9007627) in space group R-3."]}, "run_times": {"this_property": ["HSE06 single point (28 atoms, 16 k-points): 16 s on 16 vCPUs (AMD EPYC).", "HSE06 DFPT permittivity and Born charges with their ground state (28 atoms, 16 k-points): 12 min on 16 vCPUs (AMD EPYC).", "r²SCAN DFPT permittivity and Born charges with their ground state (28 atoms, 16 k-points): 88 s on 16 vCPUs (AMD EPYC).", "r²SCAN DFPT permittivity and Born charges with their ground state (28 atoms, 32 k-points, further k-points of its own for the field's response): 26 s on 16 vCPUs (AMD EPYC).", "Together these used 3.7 vCPU-hours."]}}